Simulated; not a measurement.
{"formula": "MnV2O4", "space_group": "Fd-3m", "property": "formation and cohesive energy", "units": {"formation energy": "eV per atom", "cohesive energy": "eV per atom"}, "notes": ["The measured volume is a single paper's, mostly at room temperature, and other papers' can differ from it by 1 or 2%.", "These energies are for 0 K, without zero-point motion, and without spin–orbit coupling unless their method names it.", "The starting structure is a measured one from the Crystallography Open Database, with 14 atoms in the primitive cell.", "The ground states with a U are in r²SCAN+U (U = 1.7 eV on Mn and 1 eV on V) and PBE+U (U = 3.9 eV on Mn and 2.4 eV on V).", "Each ground state has the lowest of a few collinear magnetic orders, which needn't be the real crystal's.", "A method without structure_from relaxed the crystal itself. Its time sums all of its runs on this crystal, with any search of magnetic orders. A method with structure_from starts from that ground state, whose runs its time leaves out, and so does one with relaxed_again_from, which then relaxes the crystal by its own method. Runs on elements and free atoms, which many crystals share, are mostly left out too. Machines differ, so like runs' times can differ severalfold. K-points are counted before symmetry."], "notes_on_several_methods": [{"methods": ["LDA", "BLYP", "PBE", "PBEsol", "revPBE", "RPBE", "BEEF-vdW", "optB86b-vdW", "optB88-vdW", "PBE+D3", "rev-vdW-DF2", "revPBE+D3", "rVV10", "vdW-DF-cx", "vdW-DF2", "vdW-DF3-opt2", "revTPSS"], "note": "The ground state's runs didn't search the filling of the open d or f shell, so a state of lower energy, perhaps with a gap, may have been missed."}], "calculated": {"the local density approximation": [{"method": "LDA", "program": "our DFT code", "notes": ["Its PAW files were made for PBE, and in tests two programs' LDA formation energies typically differed by 0.01 eV per atom, and by 0.02 in oxides."], "values": {"formation energy": -2.239}, "volume_above_measured_percent": -11.8, "magnetic_order": "ferrimagnetic", "vCPU_hours": 1.2, "longest_run": "Our DFT code, LDA single point (14 atoms, 5×5×5 k-mesh, spin-polarised, light settings): 1.9 min on 4 vCPUs (Intel Xeon)", "notes_on_the_results": {"notes": ["Its relaxed structure has space group F-43m."]}}], "GGAs": [{"method": "BLYP", "program": "our DFT code", "values": {"formation energy": -2.185}, "volume_above_measured_percent": 1.9, "magnetic_order": "ferrimagnetic", "vCPU_hours": 0.64, "longest_run": "Our DFT code, BLYP single point (28 atoms, 64 k-points, spin-polarised, light settings): 32 s on 4 vCPUs (Intel Xeon)"}, {"method": "PBE", "program": "our DFT code", "values": {"formation energy": -2.024}, "volume_above_measured_percent": -1.4, "magnetic_order": "ferrimagnetic, undecided", "vCPU_hours": 0.79, "longest_run": "Our DFT code, PBE relaxation (14 atoms, 6×6×6 k-mesh, spin-polarised, 10 steps): 44 s on 16 vCPUs (Intel Xeon)"}, {"method": "PBEsol", "program": "our DFT code", "values": {"formation energy": -2.049}, "volume_above_measured_percent": -6.3, "magnetic_order": "antiferromagnetic, undecided", "vCPU_hours": 1.9, "longest_run": "Our DFT code, PBEsol single point (14 atoms, 600 k-points, spin-polarised): 4.0 min on 16 vCPUs (Intel Xeon)"}, {"method": "revPBE", "program": "our DFT code", "values": {"formation energy": -1.919}, "volume_above_measured_percent": 0.9, "magnetic_order": "ferrimagnetic", "vCPU_hours": 0.71, "longest_run": "Our DFT code, revPBE relaxation (14 atoms, 6×6×6 k-mesh, spin-polarised, 10 steps): 48 s on 16 vCPUs (Intel Xeon)"}, {"method": "RPBE", "program": "our DFT code", "values": {"formation energy": -1.921}, "volume_above_measured_percent": 1.8, "magnetic_order": "ferrimagnetic", "vCPU_hours": 0.43, "longest_run": "Our DFT code, RPBE single point (28 atoms, 64 k-points, spin-polarised, light settings): 30 s on 4 vCPUs (Intel Xeon)"}], "GGAs with dispersion forces": [{"method": "BEEF-vdW", "program": "VASP 6.6.1", "values": {"formation energy": -2.11}, "volume_above_measured_percent": 0.9, "magnetic_order": "ferrimagnetic"}, {"method": "optB86b-vdW", "program": "VASP 6.6.1", "values": {"formation energy": -2.195}, "volume_above_measured_percent": -4.0, "magnetic_order": "antiferromagnetic, undecided"}, {"method": "optB88-vdW", "program": "VASP 6.6.1", "values": {"formation energy": -2.295}, "volume_above_measured_percent": -2.3, "magnetic_order": "ferrimagnetic, undecided"}, {"method": "PBE+D3", "program": "our DFT code", "caution": "Some of these results are doubtful; see the notes after them.", "values": {"formation energy": -2.055}, "volume_above_measured_percent": -4.3, "magnetic_order": "antiferromagnetic, undecided", "vCPU_hours": 0.82, "longest_run": "Our DFT code, PBE+D3 single point (14 atoms, 600 k-points, spin-polarised): 36 s on 16 vCPUs (Intel Xeon)", "notes_on_the_results": {"notes": ["D3's coefficients change steeply with this crystal's size, which may have given it a false cell, energy, modulus or magnetic order."]}}, {"method": "rev-vdW-DF2", "program": "VASP 6.6.1", "values": {"formation energy": -2.181}, "volume_above_measured_percent": -3.8, "magnetic_order": "antiferromagnetic, undecided"}, {"method": "revPBE+D3", "program": "our DFT code", "caution": "Some of these results are doubtful; see the notes after them.", "values": {"formation energy": -1.975}, "volume_above_measured_percent": -3.9, "magnetic_order": "ferrimagnetic, undecided", "vCPU_hours": 0.58, "longest_run": "Our DFT code, revPBE+D3 relaxation (14 atoms, 7×7×7 k-mesh, spin-polarised, 10 steps): 34 s on 16 vCPUs (Intel Xeon)", "notes_on_the_results": {"notes": ["D3's coefficients change steeply with this crystal's size, which may have given it a false cell, energy, modulus or magnetic order."]}}, {"method": "rVV10", "program": "VASP 6.6.1", "values": {"formation energy": -2.208}, "volume_above_measured_percent": -0.3, "magnetic_order": "ferrimagnetic, undecided"}, {"method": "vdW-DF-cx", "program": "VASP 6.6.1", "values": {"formation energy": -2.132}, "volume_above_measured_percent": -5.0, "magnetic_order": "antiferromagnetic, undecided", "notes_on_the_results": {"notes": ["Its formation energy is from antiferromagnetic fcc Mn (space group Fm-3m, not its usual form), bcc V (space group Im-3m) and O₂ molecules."]}}, {"method": "vdW-DF2", "program": "VASP 6.6.1", "values": {"formation energy": -2.381}, "volume_above_measured_percent": 4.2, "magnetic_order": "ferrimagnetic"}, {"method": "vdW-DF3-opt2", "program": "VASP 6.6.1", "values": {"formation energy": -2.208}, "volume_above_measured_percent": -4.3, "magnetic_order": "antiferromagnetic, undecided", "notes_on_the_results": {"notes": ["Its formation energy is from antiferromagnetic fcc Mn (space group Fm-3m, not its usual form), bcc V (space group Im-3m) and O₂ molecules."]}}], "meta-GGAs": [{"method": "LAK", "program": "VASP 6.6.1", "values": {"formation energy": -2.58}, "volume_above_measured_percent": 2.0, "magnetic_order": "ferrimagnetic, undecided", "notes_on_the_results": {"notes": ["Its formation energy is from antiferromagnetic δ-Mn (space group Im-3m, not its usual form), bcc V (space group Im-3m, antiferromagnetic in LAK, unlike the real metal) and O₂ molecules."]}}, {"method": "MS2", "program": "VASP 6.6.1", "values": {"formation energy": -2.337}, "volume_above_measured_percent": -1.3, "magnetic_order": "ferrimagnetic, undecided", "notes_on_the_results": {"notes": ["Its formation energy is from antiferromagnetic distorted δ-Mn (space group I4/mmm, not its usual form), bcc V (space group Im-3m) and O₂ molecules."]}}, {"method": "revTPSS", "program": "VASP 6.6.1", "notes": ["In our tests this functional took one or more elements, which it isn't run on, to energies that seem too low by over 0.1 eV per atom. A compound could do the same."], "values": {"formation energy": -2.079}, "volume_above_measured_percent": -2.5, "magnetic_order": "ferrimagnetic, undecided"}, {"method": "r²SCAN", "program": "our DFT code", "values": {"formation energy": -2.477, "cohesive energy": 5.9}, "volume_above_measured_percent": -1.8, "magnetic_order": "ferrimagnetic, undecided", "vCPU_hours": 1.1, "longest_run": "Our DFT code, r²SCAN single point (28 atoms, 64 k-points, spin-polarised, light settings): 59 s on 4 vCPUs (AMD EPYC)", "notes_on_the_results": {"notes": ["Its formation energy is from antiferromagnetic δ-Mn (space group Im-3m, lower in r²SCAN than its usual form), bcc V (space group Im-3m) and O₂ molecules."]}}, {"method": "r²SCAN", "program": "VASP 6.6.1", "values": {"formation energy": -2.495, "cohesive energy": 5.89}, "volume_above_measured_percent": -1.7, "magnetic_order": "ferrimagnetic, undecided", "notes_on_the_results": {"notes": ["Its formation energy is from antiferromagnetic δ-Mn (space group Im-3m, lower in r²SCAN than its usual form), bcc V (space group Im-3m) and O₂ molecules."]}}, {"method": "r²SCAN+D3", "program": "our DFT code", "caution": "Some of these results are doubtful; see the notes after them.", "values": {"formation energy": -2.494}, "volume_above_measured_percent": -2.9, "magnetic_order": "ferrimagnetic, undecided", "vCPU_hours": 1.4, "longest_run": "Our DFT code, r²SCAN+D3 single point (28 atoms, 432 k-points, spin-polarised): 1.8 min on 16 vCPUs (AMD EPYC)", "notes_on_the_results": {"notes": ["Its formation energy is from antiferromagnetic δ-Mn (space group Im-3m, not its usual form), bcc V (space group Im-3m) and O₂ molecules.", "D3's coefficients change steeply with this crystal's size, which may have given it a false cell, energy, modulus or magnetic order."]}}, {"method": "r²SCAN+D4", "program": "our DFT code", "values": {"formation energy": -2.526}, "volume_above_measured_percent": -2.6, "magnetic_order": "ferrimagnetic, undecided", "vCPU_hours": 1.6, "longest_run": "Our DFT code, r²SCAN+D4 single point (28 atoms, 256 k-points, spin-polarised): 1.7 min on 16 vCPUs (AMD EPYC)", "notes_on_the_results": {"notes": ["Its formation energy is from antiferromagnetic δ-Mn (space group Im-3m, not its usual form), bcc V (space group Im-3m) and O₂ molecules."]}}, {"method": "r²SCAN+rVV10", "program": "our DFT code", "values": {"formation energy": -2.516, "cohesive energy": 6.05}, "volume_above_measured_percent": -2.6, "magnetic_order": "ferrimagnetic, undecided", "vCPU_hours": 1.6, "longest_run": "Our DFT code, r²SCAN+rVV10 single point (28 atoms, 432 k-points, spin-polarised): 78 s on 16 vCPUs (AMD EPYC)", "notes_on_the_results": {"notes": ["Its formation energy is from antiferromagnetic δ-Mn (space group Im-3m, lower in r²SCAN+rVV10 than its usual form), bcc V (space group Im-3m) and O₂ molecules."]}}, {"method": "SCAN", "program": "VASP 6.6.1", "values": {"formation energy": -2.5}, "volume_above_measured_percent": -2.0, "magnetic_order": "ferrimagnetic, undecided", "notes_on_the_results": {"notes": ["Its formation energy is from antiferromagnetic δ-Mn (space group Im-3m, not its usual form), bcc V (space group Im-3m, ferromagnetic in SCAN, unlike the real metal) and O₂ molecules."]}}], "functionals with a Hubbard U": [{"method": "PBE+U", "program": "our DFT code", "is_fitted_to_such_measurements": true, "notes": ["The reference energies of O₂, F₂, Cl₂ and each metal with a U, and most values of U, were fitted to measured formation enthalpies, which may have included this crystal's."], "values": {"formation energy": -2.405}, "volume_above_measured_percent": 4.1, "magnetic_order": "antiferromagnetic", "vCPU_hours": 2.5, "longest_run": "Our DFT code, PBE+U search for the lowest filling of the orbitals (14 atoms, 16 k-points, spin-polarised, light settings): 2.5 min on 4 vCPUs (AMD EPYC)", "notes_on_the_results": {"notes": ["Its relaxed structure has space group I4_1/a."]}}, {"method": "r²SCAN+U", "program": "our DFT code", "is_fitted_to_such_measurements": true, "notes": ["The reference energies of O₂, F₂, Cl₂ and each metal with a U, and most values of U, were fitted to measured formation enthalpies, which may have included this crystal's."], "values": {"formation energy": -2.419}, "volume_above_measured_percent": 0.4, "magnetic_order": "ferrimagnetic", "vCPU_hours": 3.6, "longest_run": "Our DFT code, r²SCAN+U search for the lowest filling of the orbitals (14 atoms, 16 k-points, spin-polarised, light settings): 12 min on 4 vCPUs (Intel Xeon)", "notes_on_the_results": {"notes": ["Its relaxed structure has space group I4_1/a."]}}], "hybrid functionals": [{"method": "HSE06", "program": "our DFT code", "values": {"formation energy": -2.587}, "volume_above_measured_percent": -0.4, "magnetic_order": "ferrimagnetic, undecided", "vCPU_hours": 9.1, "longest_run": "Our DFT code, HSE06 relaxation (14 atoms, 4×4×4 k-mesh, spin-polarised, 8 steps): 17 min on 16 vCPUs (AMD EPYC)", "notes_on_the_results": {"notes": ["Its formation energy is from antiferromagnetic δ-Mn (space group Im-3m, not its usual form), bcc V (space group Im-3m, ferromagnetic in the lowest state that our search found in HSE06, unlike the real metal; the moments lower it by about 35 meV per atom) and O₂ molecules."]}}, {"method": "HSEsol", "program": "our DFT code", "values": {"formation energy": -2.624}, "volume_above_measured_percent": -3.1, "magnetic_order": "ferrimagnetic, undecided", "vCPU_hours": 9.1, "longest_run": "Our DFT code, HSEsol relaxation (14 atoms, 4×4×4 k-mesh, spin-polarised, 6 steps): 16 min on 16 vCPUs (Intel Xeon)", "notes_on_the_results": {"notes": ["Its formation energy is from antiferromagnetic δ-Mn (space group Im-3m, not its usual form), bcc V (space group Im-3m, ferromagnetic in the lowest state that our search found in HSEsol, unlike the real metal) and O₂ molecules."]}}, {"method": "r²SCAN0", "program": "our DFT code", "values": {"formation energy": -2.896}, "volume_above_measured_percent": -0.8, "magnetic_order": "ferrimagnetic, undecided", "vCPU_hours": 11, "longest_run": "Our DFT code, r²SCAN0 relaxation (14 atoms, 4×4×4 k-mesh, spin-polarised, 8 steps): 20 min on 16 vCPUs (AMD EPYC)", "notes_on_the_results": {"notes": ["Its formation energy is from antiferromagnetic δ-Mn (space group Im-3m, not its usual form), bcc V (space group Im-3m, ferromagnetic in the lowest state that our search found in r²SCAN0, unlike the real metal) and O₂ molecules."]}}]}, "without_a_value": [{"methods": ["OFR2 in VASP"], "why": "Our set-up doesn't run it."}], "notes_on_the_results": {"notes_on_several_methods": [{"methods": ["BLYP", "PBE", "PBEsol", "revPBE", "RPBE", "BEEF-vdW"], "note": "Its formation energy is from α-Mn (space group I-43m, taken as ferrimagnetic, unlike the real metal), bcc V (space group Im-3m) and O₂ molecules."}, {"methods": ["optB86b-vdW", "optB88-vdW", "PBE+D3", "rev-vdW-DF2", "revPBE+D3", "rVV10", "vdW-DF2", "revTPSS"], "note": "Its formation energy is from antiferromagnetic γ-Mn (space group I4/mmm, not its usual form), bcc V (space group Im-3m) and O₂ molecules."}]}}